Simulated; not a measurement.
{"formula": "Mo2OCl8", "space_group": "C2/m", "property": "electric field gradients and quadrupole couplings", "method": {"name": "r²SCAN+U+rVV10 (U = 2.7 eV on Mo)", "program": "dft", "known_error": "In our tests on 74 crystals, none a known magnet or with a U, 83 quadrupole couplings lay typically 10% from the measured ones, but small ones can be far off, and in four salts with nearly degenerate d orbitals Fe's Mössbauer splittings were mostly 1.6 to 3 times too large."}, "notes": ["The gradients are for atoms at rest. Vzz is the tensor's principal value of largest size. A coupling is the size of eQVzz/h, for the isotope's tabulated quadrupole moment Q (Stone, IAEA, INDC(NDS)-0833, 2021). A site's number counts its element's sites in the structure's order.", "The gradients are those of the magnetic state, whose order, uneven filling of the orbitals or slight distortion can give a site a gradient or an asymmetry that the structure's symmetry forbids. Where it makes a site's atoms differ, the largest is given. An NQR line leaves out the hyperfine field of that order, which would split it.", "The remaining notes are on the crystal's structure and ground state.", "r²SCAN+U+rVV10 can choose the wrong magnetic order, or give one to a crystal that really has none.", "A U can give moments to a compound with one d electron that really has none, as it does the metal SrVO₃, and VO₂, whose ions really pair."], "caution": "The crystal's structure or ground state is in some doubt; see the notes after the results.", "structure": {"cell": {"a": 10.792, "b": 7.93, "c": 6.692, "beta": 99.01}, "sites": [["Mo", "4i", 0.0807, 0, 0.2633], ["O", "2a", 0, 0, 0], ["Cl", "4i", 0.1399, 0, 0.6395], ["Cl", "4i", 0.2809, 0, 0.2087], ["Cl", "8j", 0.068, 0.2876, 0.2891]], "relaxed_in": "r²SCAN+U+rVV10 (U = 2.7 eV on Mo)", "starting_structure": "a calculated one from the Alexandria database"}, "values": {"sites": {"Mo": {"Vzz_1e21_V_per_m2": 11.9, "asymmetry": 0.43, "isotope": "95Mo", "quadrupole_coupling_size_MHz": 6.34, "highest_NQR_line_MHz": 1.84}, "O": {"Vzz_1e21_V_per_m2": 2.94, "asymmetry": 0.09, "isotope": "17O", "quadrupole_coupling_size_MHz": 1.82, "highest_NQR_line_MHz": 0.545}, "Cl1": {"Vzz_1e21_V_per_m2": -13.8, "asymmetry": 0.31, "Vzz_axis": "along b", "isotope": "35Cl", "quadrupole_coupling_size_MHz": 27.3, "highest_NQR_line_MHz": 13.9}, "Cl2": {"Vzz_1e21_V_per_m2": 11.2, "asymmetry": 0.31, "Vzz_axis": "towards a neighbouring Mo", "isotope": "35Cl", "quadrupole_coupling_size_MHz": 22.2, "highest_NQR_line_MHz": 11.3}, "Cl3": {"Vzz_1e21_V_per_m2": 11.2, "asymmetry": 0.72, "Vzz_axis": "at 14° to its shortest bond (to Mo)", "isotope": "35Cl", "quadrupole_coupling_size_MHz": 22.1, "highest_NQR_line_MHz": 12.0}}}, "ground_state": {"method": "r²SCAN+U+rVV10", "program": "dft", "energy_above_hull_meV_per_atom": 50, "magnetic_order": "ferromagnetic", "kind_of_order_is_decided_in_this_method": false}, "notes_on_the_results": {"notes": ["By Löwdin's projections, Cl1's p orbital along the axis of Vzz holds 1.92 electrons, and the two across it 1.73 each on average; Cl2's p orbital along the axis of Vzz holds 1.61 electrons, and the two across it 1.81 each on average; Cl3's p orbital along the axis of Vzz holds 1.64 electrons, and the two across it 1.82 each on average. These counts move charge from anions to cations, so they compare only between sites with like neighbours, and to about 0.03 electron. In our tests an imbalance of under 0.2 electron followed the gradient poorly.", "The remaining notes are on the crystal's structure and ground state.", "Another structure of this formula, one from the Materials Project in space group P2/c, lies 35 meV per atom below the crystal.", "The magnetic order is undecided, since the lowest states are too close to rank with confidence.", "The gap depends on the order: in r²SCAN+U+rVV10 and on the same k-points, another state, with opposed spins and no net moment, has a gap that is 0.14 eV wider.", "The electrons with a U may settle in several states, and this is the lowest that a search found in this cell.", "A U works against bonds between atoms of Mo or W, and favours moments in their place. In this crystal, atoms of Mo or W have moments, and their polyhedra share edges or faces. Not all such neighbours really bond. But if these do, their moments, their couplings and the gap may be false, and a form with shorter bonds may be more stable. An oxide may also seem much more stable than it is: of 36 with such moments, the U lowered the energy above the hull in 28, and by over 100 meV per atom in 11.", "The gap in r²SCAN+U+rVV10 may be too narrow, but a U on Mo or W can also open a gap in a crystal that is really a metal."]}, "run_times": {"this_property": ["r²SCAN+U+rVV10 single point with electric field gradients (11 atoms, 144 k-points, spin-polarised): 26 s on 16 vCPUs (Intel Xeon).", "r²SCAN+U+rVV10 single point (11 atoms, 144 k-points, spin-polarised): 37 s on 16 vCPUs (Intel Xeon).", "Together these used 17 vCPU-minutes."]}}